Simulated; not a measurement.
{"formula": "La2Zn4Al3Ge", "space_group": "P-4m2", "property": "orbital make-up of the electronic states", "method": {"name": "r²SCAN, with Löwdin's projections of the states", "program": "our DFT code", "known_error": "In our tests on 61 crystals, our DFT code and VASP agreed within 0.05 eV on a centre and 1 point on a share nine times in ten, but another choice of orbitals often changes a share by 10 to 60% of itself, and typically moves a centre by 0.1 eV, or by 0.3 for an early metal's d and 0.7 for a metal's p."}, "notes": ["Our DFT code projects the states on free atoms' orbitals, made orthogonal by Löwdin's method, and our own script averages over energy, so counts and shares are approximate.", "A shell's centre is the mean energy of the middle 80% of its filled states, over all its element's atoms, and its marks are the means around their 10% and 90% points. Its count includes its share of the bonds, so a formally empty shell has one too.", "In our tests against measurement (in arXiv:1505.05245 and arXiv:2007.11150), r²SCAN put the d states of Zn and Cd 1.6 to 3.2 eV too high.", "Densities of states are of both spins, and are converged to about 5%, except beside narrow peaks and in dips. Those at the Fermi level are averaged over about 0.1 eV, so beside a steep edge they take in its tail.", "The rest of the states lies in shells that aren't named, such as most elements' outer s, or in no orbital, as between the atoms. Most metals' empty p shells aren't projected on, so their neighbours' counts and shares take in part of that weight.", "The d shell of La is wide enough to take in part of the neighbours' states, so its weight in the filled states and at the Fermi level can be too high.", "The f shell of La is empty in the free atom, so its count is mixed in from other states, and its weight in the filled states and at the Fermi level depends much on the projection."], "values": {"filled_shells": {"La 5d": {"electrons_per_atom": 2.5, "centre_eV": -2.25, "lower_mark_eV": -6.5, "upper_mark_eV": -0.4}, "La 4f": {"electrons_per_atom": 0.2, "centre_eV": -1.55, "lower_mark_eV": -4.9, "upper_mark_eV": -0.2}, "Zn 3d": {"electrons_per_atom": 9.9, "centre_eV": -7.66, "lower_mark_eV": -8.0, "upper_mark_eV": -7.3}, "Al 3p": {"electrons_per_atom": 2.7, "centre_eV": -2.64, "lower_mark_eV": -7.0, "upper_mark_eV": -0.7}, "Ge 4s": {"electrons_per_atom": 1.5, "centre_eV": -8.65, "lower_mark_eV": -10.6, "upper_mark_eV": -3.3}, "Ge 4p": {"electrons_per_atom": 3.2, "centre_eV": -3.35, "lower_mark_eV": -7.1, "upper_mark_eV": -1.0}}, "states_at_the_fermi_level_per_eV_per_atom": 0.29, "mean_states_per_eV_per_atom_in_ranges_from_the_fermi_level": {"−1.5 to 0 eV": 0.47, "−0.3 to 0 eV": 0.3, "0 to 0.3 eV": 0.24, "0 to 1.5 eV": 0.37}, "shares_at_the_fermi_level_percent": {"La 5d": 34, "Al 3p": 30, "Ge 4p": 7, "La 4f": 6, "Ge 4s": 3, "Zn 3d": 1, "the rest": 18}, "states_at_the_fermi_level_per_eV_per_atom_of_its_element": {"La 5d": 0.49, "La 4f": 0.093, "Zn 3d": 0.011, "Al 3p": 0.29, "Ge 4s": 0.088, "Ge 4p": 0.22}}, "structure": {"cell": {"a": 4.336, "c": 10.579}, "sites": [["La", "2g", 0, 0.5, 0.2483], ["Zn", "1a", 0, 0, 0], ["Zn", "1b", 0.5, 0.5, 0], ["Zn", "2g", 0, 0.5, 0.6357], ["Al", "1c", 0.5, 0.5, 0.5], ["Al", "2g", 0, 0.5, 0.8716], ["Ge", "1d", 0, 0, 0.5]], "relaxed_in": "r²SCAN", "starting_structure": "a calculated one from the Alexandria database"}, "ground_state": {"method": "r²SCAN", "program": "our DFT code", "energy_above_hull_meV_per_atom": 61, "magnetic_order": "none"}, "notes_on_the_results": {"notes": ["Energies are from the Fermi level, and states are counted down to −12 eV, or −17 for La 5d, Zn 3d, Al 3p, Ge 4s and Ge 4p. A shell may have gaps between its marks, so its centre is a mean and needn't be a level. Weight in a distant band can pull a mark far out, and the centre too.", "Within 1.5 eV of the Fermi level the density of states, per eV and atom and averaged over about 0.1 eV, is highest (0.87) at the upper end of that range. Within 1.5 eV of the Fermi level it is lowest (0.14) at +0.35 eV."]}, "run_times": {"this_property": ["Our DFT code, r²SCAN single point with density of states (10 atoms, 256 k-points, 1,575-point k-mesh for the density of states): 27 s on 16 vCPUs (AMD EPYC)."]}}